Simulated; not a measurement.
{"formula": "Cs3BiCl6", "space_group": "C2/c", "property": "relaxed structure and formation energy", "method": {"name": "r²SCAN+rVV10", "program": "dft"}, "notes": ["A learned potential took the relaxation's first steps, and DFT finished it. No distortion of lower symmetry was looked for, except any that an order of spins or orbitals brings, so the crystal may be unstable against one.", "The values with spin–orbit coupling rest on a further run, with no atom moved. All the others leave it out. In our tests on four compounds of Pb, formation energies lay 0.12 eV per atom below measured enthalpies on average without the coupling, and 0.03 below with it.", "The hull is built from a list of measured and predicted phases of these elements, in the same method. Most of those were relaxed by a learned potential and then loosely by DFT, which in a few left the potential's cell as it was.", "Without spin–orbit coupling, which lowers free atoms of Tl, Pb, Bi and Po, the cohesive energy is too high.", "A label such as Cs1 counts that element's sites, in the structure's order.", "The formation energy is relative to bcc Cs, rhombohedral Bi and Cl₂ molecules.", "Without spin–orbit coupling, the gap in r²SCAN+rVV10 of a compound of Pb, Bi or Po can be far wider than the real one, as it is in PbTe and Bi₂Te₃.", "With spin–orbit coupling a gap in r²SCAN+rVV10 is usually too narrow, so it needn't be nearer the real one than the gap without."], "caution": "Some of these results are doubtful; see the notes after them.", "values": {"formation_energy_eV_per_atom": -1.978, "energy_above_hull_meV_per_atom": 0, "cohesive_energy_eV_per_atom": 3.25, "band_gap_eV": 4.12, "gap_is_direct": true, "least_direct_gap_eV": 4.12, "density_g_per_cm3": 3.88, "volume_Å3_per_atom": 35.08, "magnetic_order": "none", "formation_energy_with_spin_orbit_eV_per_atom": -1.933, "band_gap_with_spin_orbit_eV": 3.18, "least_direct_gap_with_spin_orbit_eV": 3.19, "dimensions_of_bonding": 3, "is_polar": false, "nearest_neighbours_Å": {"Bi–Cl": 2.69, "Cs–Cl": 3.34}, "neighbours": {"Cs1": "11 Cl at 3.57 to 4.21 Å", "Cs2 and Cs3": "8 Cl at 3.34 to 3.68 Å", "Bi1 and Bi2": "6 Cl at 2.69 to 2.73 Å [BiCl₆ octahedron, angles 83 to 97°]", "Cl1, Cl2 and Cl3": "1 Bi at 2.69 to 2.73 Å and 5 Cs at 3.34 to 4.21 Å", "Cl4, Cl5 and Cl6": "1 Bi at 2.72 to 2.73 Å and 4 Cs at 3.36 to 3.81 Å"}, "lowest_mixture_of_other_formulas": [{"formula": "Cs2BiCl5", "space_group": "Pnma", "share_of_atoms": 0.8, "formation_energy_eV_per_atom": -1.87, "structure_is_by_analogy": true}, {"formula": "CsCl", "space_group": "Pm-3m", "share_of_atoms": 0.2, "formation_energy_eV_per_atom": -2.341, "structure_is_from": "the Materials Project"}], "energy_above_that_mixture_meV_per_atom": -13}, "measured": ["Measured at an unlisted temperature: a = 27.017 Å, b = 8.252 Å, c = 13.121 Å and β = 99.70° (Benachenhou et al., Journal of Solid State Chemistry, 1986; COD 1004082). The relaxed volume is 2.7% smaller. In the measured cell, the relaxed fractional coordinates put every atom within 0.07 Å of its measured place.", "Measured: density 3.64 g/cm³ (298 K).", "Measured: volume 36.04 Å³/atom (diffraction)."], "structure": {"cell": {"a": 27.049, "b": 8.132, "c": 12.932, "beta": 99.4}, "sites": [["Cs", "8f", 0.0504, 0.2429, 0.9309], ["Cs", "8f", 0.1551, 0.1837, 0.6456], ["Cs", "8f", 0.1596, 0.3175, 0.2966], ["Bi", "4c", 0.25, 0.25, 0], ["Bi", "4e", 0, 0.2836, 0.25], ["Cl", "8f", 0.0567, 0.0459, 0.1804], ["Cl", "8f", 0.0587, 0.2734, 0.4393], ["Cl", "8f", 0.0572, 0.4683, 0.6891], ["Cl", "8f", 0.1728, 0.0488, 0.9186], ["Cl", "8f", 0.1746, 0.4539, 0.033], ["Cl", "8f", 0.2498, 0.11, 0.1913]], "relaxed_in": "r²SCAN+rVV10", "before_relaxation": {"source": "a measured one from the Crystallography Open Database", "space_group": "C2/c", "cell": {"a": 27.017, "b": 8.252, "c": 13.121, "beta": 99.7}, "sites": [["Cs", "8f", 0.0496, 0.2444, 0.9317], ["Cs", "8f", 0.1538, 0.1863, 0.6454], ["Cs", "8f", 0.1614, 0.3133, 0.2982], ["Bi", "4c", 0.25, 0.25, 0], ["Bi", "4e", 0, 0.2835, 0.25], ["Cl", "8f", 0.0572, 0.0536, 0.1815], ["Cl", "8f", 0.0583, 0.2739, 0.4359], ["Cl", "8f", 0.0576, 0.4737, 0.6928], ["Cl", "8f", 0.1731, 0.0549, 0.9187], ["Cl", "8f", 0.1765, 0.4548, 0.0361], ["Cl", "8f", 0.2492, 0.111, 0.1871]]}}, "notes_on_the_results": {"notes": ["Another structure of this formula, one from our own calculations in space group P4_2/m, lies 5 meV per atom below the crystal, which counts as a tie, and its volume is about 4% smaller.", "The relaxed crystal is itself among the listed phases, one from the Materials Project, and the Materials Project or the COD lists a sample in its space group.", "No moments survive from a start with parallel spins.", "The band gap is direct, at the zone-boundary point k = (1, 0, 0). The valence bands are as high at a point near k = (1, 0.3, 0), to within 0.01 eV. Here k is in the reciprocal axes of the conventional cell.", "Its band edges weren't searched for again with spin–orbit coupling, so its gap with that may be too wide."], "on_the_method": {"known_error": "On compounds with a large volume per atom in our tests, it missed measured formation enthalpies by 0.06 eV per atom and volumes by 1.7% on average. Its competing phases and elements may have used any of our builds. Put on one zero, their energies agreed within 0.13 meV per atom in nine of ten, but about one magnetic run in fifty ended in another state."}}, "run_times": {"relaxation_and_ground_state": ["The learned potential PET-MAD, first guess at the structure, which DFT may not use (40 atoms): 14 s on 4 vCPUs (AMD EPYC).", "r²SCAN+rVV10 single point, 2 runs (40 atoms): 10 s (6 k-points) and 23 s (9 k-points, spin-polarised) on 16 vCPUs.", "r²SCAN+rVV10 relaxation, 2 runs (40 atoms): 14 s (36 k-points, 2 steps) and 23 s (9 k-points, 6 steps) on 16 vCPUs (AMD EPYC).", "r²SCAN+rVV10 single point with band energies, 2 runs (40 atoms, 9 k-points): 19 s (bands at 14 k-points) and 35 s (bands at 31 k-points) on 16 vCPUs (AMD EPYC).", "r²SCAN+rVV10+SOC single point with band energies (40 atoms, 6 k-points, bands at 8 k-points): 55 s on 16 vCPUs (AMD EPYC).", "Together these used 49 vCPU-minutes."]}}